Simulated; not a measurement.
{"formula": "Pt5Ge", "space_group": "C2/m", "property": "Bader charges", "method": {"name": "r²SCAN, with Bader's analysis of the density", "program": "our DFT code", "known_error": "In our tests on over 100 crystals, our DFT code's and VASP's mean charges of an element differed by 0.01 e in the median, and by about 0.3 e at most, in perchlorates, where our DFT code's match a calculation with all the electrons."}, "notes": ["Sites are numbered by element in the order of the structure's list, and are given only where an element's atoms differ by 0.05 e or more.", "A Bader charge is not an oxidation state: in a salt it's usually smaller, and in an alloy it also counts how the atoms share the space.", "Our own script averages the atoms' charges, and gives any maximum of the density on a bond between two like atoms of a non-metal or metalloid to those atoms.", "Electrons between the atoms, as in an electride, count as an atom's unless the density has a maximum there.", "The values leave out spin–orbit coupling."], "values": {"mean_charges_e": {"Pt": -0.18, "Ge": 0.91}, "charges_of_unlike_sites_e": {"Pt1": -0.25, "Pt2": -0.12, "Pt3": -0.17, "Pt4": -0.18}, "mean_basin_volumes_Å3": {"Pt": 16.3, "Ge": 10.7}}, "structure": {"cell": {"a": 5.582, "b": 7.629, "c": 8.688, "beta": 96.25}, "sites": [["Pt", "4g", 0, 0.1858, 0], ["Pt", "4i", 0.2554, 0, 0.5081], ["Pt", "4i", 0.3475, 0, 0.8542], ["Pt", "8j", 0.0313, 0.2409, 0.6743], ["Ge", "4i", 0.2259, 0, 0.2059]], "relaxed_in": "r²SCAN", "starting_structure": "a calculated one, made by putting other elements into a structure from the Materials Project or the Crystallography Open Database and relaxing it with the learned potential PET-OMat"}, "ground_state": {"method": "r²SCAN", "program": "our DFT code", "energy_above_hull_meV_per_atom": 16, "magnetic_order": "none"}, "run_times": {"this_property": ["Our DFT code, r²SCAN single point with Bader charges (12 atoms, 486 k-points): 22 s on 16 vCPUs (AMD EPYC)."]}}